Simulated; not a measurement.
{"formula": "BaV2O6·H2O", "space_group": "P2_12_12_1", "property": "a first look at the mean thermal expansion and, from orthorhombic up, each axis's", "method": {"name": "quasi-harmonic phonons in a learned potential, starting from the crystal as relaxed in r²SCAN", "program": "the learned potential PET-MAD", "settings": {"potential": "PET-MAD"}, "run_in": "PET-MAD", "by_quantity": ["bulk modulus: PET-MAD, Reuss's bound at 300 K, on a structure that the potential relaxed and DFT didn't", "Grüneisen parameter: PET-MAD, quasi-harmonic to first order, on a structure that the potential relaxed and DFT didn't, at 300 K", "heat capacity: PET-MAD, quasi-harmonic to first order, at constant pressure, on a structure that the potential relaxed and DFT didn't, at 300 K", "linear thermal expansion: PET-MAD, quasi-harmonic to first order, on a structure that the potential relaxed and DFT didn't, at 300 K; a mean over directions"], "in_general": "The potential, not DFT, relaxes the crystal, whose phonons are calculated with it pulled and pushed. Grüneisen's relation gives the expansion, at the volume of 0 K. A potential's phonons can change erratically with strain. Which axis expands most is often wrong. The potential gives the forces and stresses. Our own scripts relax the crystal and take its compliance and force constants by finite differences, phonopy interpolates those, and the scripts sum over the modes.", "caveats": ["This first-order formula was chosen here over the full quasi-harmonic one because it matched measured expansions better, and this crystal may have been among those compared."]}, "caution": "Some of these results are doubtful; see the notes after them.", "values": {"mean_linear_thermal_expansion_at_300_K_by_a_learned_potential_in_10⁻⁶/K": 17.6, "mean_linear_thermal_expansion_from_300_to_1000_K_by_a_learned_potential_in_10⁻⁶/K": null, "mean_Grüneisen_parameter_at_300_K_by_a_learned_potential": 0.8, "thermal_pressure_coefficient_at_300_K_by_a_learned_potential_in_MPa/K": 1.67, "Reuss_bulk_modulus_at_300_K_by_a_learned_potential_in_GPa": "29.8 (and 33.4 at 0 K without vibrations)", "heat_capacity_at_constant_pressure_at_300_K_by_a_learned_potential_in_J/(K·mol_of_atoms)": 17.5, "thermal_expansion_along_a_at_300_K_by_a_learned_potential_in_10⁻⁶/K": 10.2, "thermal_expansion_along_b_at_300_K_by_a_learned_potential_in_10⁻⁶/K": 20.8, "thermal_expansion_along_c_at_300_K_by_a_learned_potential_in_10⁻⁶/K": 21.7}, "structure": {"cell": {"a": 7.39, "b": 8.996, "c": 9.797}, "sites": [["Ba", "4a", 0.237, 0.1051, 0.4737], ["V", "4a", 0.0308, 0.7708, 0.6769], ["V", "4a", 0.2215, 0.4971, 0.4918], ["O", "4a", 0.0075, 0.2373, 0.6607], ["O", "4a", 0.0558, 0.5956, 0.5911], ["O", "4a", 0.1023, 0.3818, 0.3954], ["O", "4a", 0.1051, 0.8598, 0.3353], ["O", "4a", 0.1419, 0.6041, 0.0848], ["O", "4a", 0.1573, 0.3734, 0.8896], ["O", "4a", 0.2139, 0.8733, 0.6705], ["H", "4a", 0.0156, 0.8719, 0.2628], ["H", "4a", 0.152, 0.7599, 0.3258]], "relaxed_in": "r²SCAN", "starting_structure": "one from the Crystallography Open Database (Avtamonova et al., Izvestiya Akademii Nauk SSSR, Neorganicheskie Materialy, 1988), to which we added H by geometry"}, "notes_on_the_results": {"notes": ["Thermal expansion, quasi-harmonic to first order, in the learned potential PET-MAD, which learned r²SCAN. The potential itself relaxed the crystal, to 13.51 Å³ per atom, and every value here is for that structure, which DFT didn't relax. The phonons are on a dense mesh, with the crystal pulled and pushed a little. The axes are those of its cell in P2_12_12_1, with a = 7.43, b = 9.02 and c = 9.69 Å. The values along them are very unsure: the length of our pulls alone can part two equivalent directions by 10 × 10⁻⁶/K, as it did when hcp Zr was treated as orthorhombic. It leaves out electrons, spins, defects, melting and other changes of phase, and any anharmonicity beyond the modes' shift with strain.", "At 300 K the mean linear coefficient is 17.6 × 10⁻⁶/K: 10.2 along a, 20.8 along b and 21.7 along c. The mean coefficient is 12.3 at 100 K, 16.0 at 200 K, 18.4 at 400 K, 19.0 at 500 K and 19.5 at 700 K. By 1000 K its length along an axis has changed by over 1.7%, beyond which this first-order theory isn't trusted. At face value, and if the crystal stays solid, it gives an average of 19.2 from 300 to 1000 K, which isn't counted as a result. The modes and the stiffness are kept as at 0 K, so a real crystal's coefficient usually rises further when hot.", "At 300 K the coefficient is the mean Grüneisen parameter, 0.80, times the heat capacity, 2.10 J/(K cm³), over three times the bulk modulus, 31.7 GPa by Reuss's bound, all at the volume that zero-point motion gives at 0 K. The first two multiply to the thermal pressure coefficient, by which the pressure rises at fixed volume: 1.67 MPa/K.", "The lowest third of the modes, at 110 cm⁻¹ on average and with 56% of their kinetic energy on O, have a Grüneisen parameter of 1.27, and add 13.2 × 10⁻⁶/K to the mean coefficient. For the middle third (315 cm⁻¹, 75% on O) those are 0.34 and 3.0, and for the highest (1316 cm⁻¹, 44% on O) 0.47 and 1.4.", "If the cell were held, the thermal pressure would grow by 1.69 along a, 2.26 along b and 1.48 along c, in MPa/K. The compliances that turn that into strain, at the volume of 0 K, are S₁₁ = 24.4, S₂₂ = 16.8, S₃₃ = 36.3, S₁₂ = −5.72, S₁₃ = −12.2 and S₂₃ = −5.17 per TPa.", "Zero-point motion changes the static crystal's volume by +0.92%, and warming to 300 K by a further +1.14%. That takes the bulk modulus from the static crystal's 33.4 GPa to 29.8. The heat capacity at 300 K is 17.2 J/(K·mol of atoms) at constant volume, and 17.5 at constant pressure."], "on_the_method": {"caveats": ["The phonons are on a dense mesh, with the crystal pulled and pushed a little. The axes are those of its cell in P2_12_12_1, with a = 7.43, b = 9.02 and c = 9.69 Å. The values along them are very unsure: the length of our pulls alone can part two equivalent directions by 10 × 10⁻⁶/K, as it did when hcp Zr was treated as orthorhombic. It leaves out electrons, spins, defects, melting and other changes of phase, and any anharmonicity beyond the modes' shift with strain."]}}, "run_times": {"this_calculation": ["The learned potential PET-MAD, relaxation (48 atoms): 27 s on 4 vCPUs (Intel Xeon).", "The learned potential PET-MAD, relaxation, and quasi-harmonic phonons in supercells (48-atom unit cell): 15 min on 16 vCPUs (AMD EPYC).", "Together these used 4.1 vCPU-hours."]}}